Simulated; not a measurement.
{"formula": "KIn(TeO3)2", "space_group": "Pnma", "property": "an insulator's quasiparticle gap, as photoemission measures it", "method": {"name": "G₀W₀, starting from the crystal as relaxed in r²SCAN", "program": "dft", "settings": {"start": "r²SCAN"}, "as_run": ["G₀W₀ from r²SCAN, by the DFT code, on the structure that r²SCAN relaxed in the DFT code, with the screening's full dependence on frequency and without spin–orbit coupling or phonons."], "by_quantity": ["band gap, least direct gap: G₀W₀ from r²SCAN"], "in_general": "One step of many-body perturbation theory corrects a starting functional's band edges for screened exchange and correlation. Excitons, phonons and spin–orbit coupling, which usually lower absorption edges, are left out. Started from r²SCAN it averaged 0.1 eV above 24 simple solids' measured gaps, and started from HSE06 0.3, scattering by 0.2. From r²SCAN, shallow filled d levels left gaps too narrow, by 1.4 eV in CuCl and 0.5 in ZnO, probably partly because our basis is incomplete. The DFT code calculates the quasiparticle levels. Our own scripts extrapolate them in plane waves and k-points, interpolate the corrections onto the crystal's denser bands, and for heavy atoms may estimate spin–orbit coupling from its effect in r²SCAN."}, "notes": ["G₀W₀ from r²SCAN, by the DFT code, on the structure that r²SCAN relaxed in the DFT code, with the screening's full dependence on frequency and without spin–orbit coupling or phonons."], "structure": {"cell": {"a": 13.387, "b": 5.852, "c": 8.313}, "sites": [["K", "4c", 0.129, 0.25, 0.0024], ["In", "4c", 0.4064, 0.25, 0.7891], ["Te", "4c", 0.1978, 0.25, 0.5122], ["Te", "4c", 0.4255, 0.25, 0.2137], ["O", "4c", 0.3363, 0.25, 0.5531], ["O", "4c", 0.4878, 0.25, 0.012], ["O", "8d", 0.0051, 0.5078, 0.8064], ["O", "8d", 0.2023, 0.005, 0.3676]], "relaxed_in": "r²SCAN", "starting_structure": "a measured one from the Crystallography Open Database"}, "values": {"band_gap_by_G₀W₀_from_r²SCAN_in_eV": 5.03, "least_direct_gap_by_G₀W₀_from_r²SCAN_in_eV": 5.03, "excess_of_the_least_direct_gap_over_the_band_gap_by_G₀W₀_from_r²SCAN_in_eV": 0}, "notes_on_the_results": {"notes": ["Band gap by G₀W₀: 5.03 eV, direct, at Γ. Other k-points, in another valley or along a flat band, lie so near an edge in energy that whether the gap is direct is too close to tell. Taken at face value, the valence band is 0.05 eV lower at a point near k = (0, 0.14, 0.3) than at Γ. Here k is in the reciprocal axes of the conventional cell.", "In r²SCAN, G₀W₀'s two edge states lie 3.35 eV apart. With bare exact exchange in place of r²SCAN's exchange and correlation they would lie 10.6 eV apart, so screening takes back 5.6 eV. The quasiparticles' weights Z are 0.78 at the top and 0.82 at the bottom.", "Convergence: 8 k-points, with the screening and the empty bands cut off at 100 eV, give an unconverged 4.71 eV. Extrapolating the mesh, from 4 and 8 points, changes that by −0.01 eV. Extrapolating the basis, by runs with harder PAW files and cutoffs of up to 260 eV on a coarser mesh, and by a remainder that is fitted to higher cutoffs in small cells, changes it by +0.33 eV. The numerical error is about ±0.07 eV, mostly from the basis.", "Spin–orbit coupling changes r²SCAN's gap by under 0.02 eV."], "on_the_method": {"caveats": ["The numerical error is about ±0.07 eV, mostly from the basis."], "uncertainty_of_the_calculation": {"band gap": "0.07 eV"}}}, "run_times": {"this_calculation": ["G₀W₀@r²SCAN quasiparticle energies with their ground state, 3 runs (40 atoms): from 55 s (4 k-points, 1,659 bands, 100 eV screening cutoff) to 65 s (8 k-points, 1,659 bands, 100 eV screening cutoff) on 16 vCPUs, summing to 3.0 min.", "G₀W₀@r²SCAN quasiparticle energies with their ground state (40 atoms, 2 k-points, 1,659 bands, 100 eV screening cutoff): 79 s on 4 vCPUs (AMD EPYC).", "G₀W₀@r²SCAN quasiparticle energies with their ground state, 2 runs (40 atoms, 2 k-points): 1.9 min (3,330 bands, 165 eV screening cutoff) and 3.3 min (6,396 bands, 260 eV screening cutoff) on 60 vCPUs (AMD EPYC).", "r²SCAN single point with band energies (40 atoms, 18 k-points, bands at 2 k-points): 16 s on 4 vCPUs (AMD EPYC).", "r²SCAN+SOC single point with band energies (40 atoms, 18 k-points, with a search for the band edges over many further k-points): 77 s on 16 vCPUs (AMD EPYC).", "Together these used 6.5 vCPU-hours."]}}